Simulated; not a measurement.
{"property": "formation energy and charge levels of a defect in a 2D semiconductor or insulator", "host": "monolayer MoSe₂ (2H)", "formula": "MoSe2", "defect": "Nb on a site of Mo", "symbol": "Nb_Mo", "series": ["Atoms on a site of Mo, in monolayer MoSe₂, with what is put in changing", "Monolayers with Nb on the site of a cation, with the host changing"], "method": "Plane-wave PAW DFT in our DFT code, on a free-standing monolayer that repeats only in its plane, with no symmetry and no vibrations. r²SCAN+rVV10 made 56 rough relaxations in a cell of 48 sites at one k-point, from different sites, remade bonds, random moves and net spins, and from the lowest neutral shapes among 120 relaxations in the learned potential PET-MAD and in another. r²SCAN+rVV10 relaxed the lowest few at each charge in the main cell of 108 sites at Γ, and HSE06, which has no dispersion here, relaxed the lowest few of those, and each charge's shape at the next. r²SCAN+rVV10 also tried HSE06's lowest. rev-vdW-DF2 relaxed only r²SCAN+rVV10's lowest, or failing that HSE06's. Each of these three functionals has its own lattice, which is held. Forces were brought under 0.025 eV/Å. The charges from −2 to +2 were tried. The screened hybrid is a single point on HSE06's structure. It is r²SCAN with a share of exact exchange that follows the sheet's calculated screening, from 6% at short range to 100% at long range. Spin–orbit coupling is only in the values that name it, which are single points with any moment along the normal. Each listed charge's lowest state in the main cell was tested by our DFT code's search for lower electronic states. A charged cell is corrected to a lone defect by our own form of the dielectric-slab correction (after Komsa and others, Phys. Rev. X 4, 031044), with r²SCAN+rVV10's static polarisabilities and the far atoms' potentials.", "lab_check_and_known_error": "This kind missed its lab check for levels, sites and ionisation energies, and passed it for the type of doping. The levels were measured by tunnelling in Mo and W dichalcogenides on substrates, while these sheets are free, and are themselves uncertain by 0.1 to 0.35 eV. With spin–orbit shifts added, HSE06's one-electron levels missed 21 measured depths by 0.30 eV on average (14% of the gap, against a mark of 10%), mostly by being shallower, and ordered 87% of clearly different pairs rightly. Its charge transition levels missed 12 by 0.29 eV (15%), the screened hybrid's by 0.27 (14%), and both ordered only 55% rightly. HSE06 had the measured type of doping in 24 of 26 cases, and the site, shape or spin in 10 of 14, some of them measured on thicker crystals, and two hosts' ionisation energies missed by 3% on average. Before doubtful measurements were set aside those were 25 of 29, 10 of 15 and, for three hosts, 6%. No formation energy was checked against a measurement. In r²SCAN+rVV10, and mostly in Mo and W dichalcogenides, a cell about twice as large moved formation energies and levels by 0.02 eV on average (under 1% of the mean energy or gap), though a shallow carrier's can move by 0.2. In that functional VASP repeated 49 formation energies to 0.02 eV on average (0.7% of their mean size), and 99 levels to under 0.01 eV (0.3% of the gap). In 59 cases from across this kind, a search with three times the starts found an HSE06 state that was over 0.1 eV lower (4% of a typical gap) at 10 of 195 charges, by up to 0.85 eV, though at none in a Mo or W dichalcogenide.", "definitions": "A defect counts as named while its guests stay near their sites and no other atom leaves its own by most of a bond. Other defects of the same atoms, such as swaps, weren't searched in full. Charge transition levels are thermodynamic, between the lowest shapes and spins found at each charge, and include the weakly screened energy of charging a sheet in vacuum. Of the band gaps, only the screened hybrid's and G₀W₀'s have that energy too, so a level just beyond another method's edge (a negative depth) can be inside a free sheet's gap. The screened hybrid's depths can be a few tenths of an eV too large, as its gap is mostly wider than G₀W₀'s and lacks spin–orbit coupling. A substrate or a dielectric would narrow the gap, and make donors and acceptors shallower. A carrier spreads over the cell if its mean weight on the outer half of the atoms is over 60% of that on all. A charge that is only such a carrier isn't counted, and a method that doesn't hold a charge has no value for its levels. A defect that is positive at mid-gap acts as a donor, and one that is negative as an acceptor, while a neutral one may still be a deep trap. There two charges are given where a level lies within 0.1 eV, and a neutral defect's spread carrier counts as given up. The screening length is 2π times the in-plane polarisability. One-electron levels are Kohn–Sham eigenvalues above that method's valence band, aligned by the far atoms with no charge correction. They're among the ten bands on either side of the last filled one, less those that spread over the cell. Without spin or spin–orbit coupling each holds two electrons. HSE06's solid reservoirs have r²SCAN+rVV10's cells, which are scaled to its own minimum unless they hold layers, chains or molecules. In a limit that is rich in one of the host's elements, the monolayer sets the other's, and no further compound is considered. A method in which the monolayer is unstable against its elements has no such limits. Heights count from the bent sheet, and nearest atoms are in Å from the defect's middle, with z along the normal. Moments are Hirshfeld's. A small v is a vacancy.", "notes": ["At the charge +2, r²SCAN+rVV10 didn't hold a further hole at the defect.", "At the charge -2, r²SCAN+rVV10 didn't hold a further electron at the defect.", "In the screened hybrid the charge +1 is stable over less than 0.15 eV, which is within the method's error."], "host_values": {"lattice_constants_Å": {"HSE06": [3.281], "r²SCAN+rVV10": [3.304], "rev-vdW-DF2": [3.304]}, "bonds_in_HSE06_Å": {"Mo–Se": [2.51]}, "band_gap_eV": {"HSE06": 1.98, "screened hybrid": 2.44, "r²SCAN+rVV10": 1.57, "rev-vdW-DF2": 1.49, "r²SCAN+rVV10 with spin–orbit coupling": 1.46, "G₀W₀ from r²SCAN, on HSE06's structure": 2.18}, "valence_band_from_the_vacuum_eV": {"HSE06": -5.72, "screened hybrid": -5.99, "r²SCAN+rVV10": -5.58, "rev-vdW-DF2": -5.53, "r²SCAN+rVV10 with spin–orbit coupling": -5.48}, "static_screening_length_in_r²SCAN+rVV10_Å": 49.5, "carriers_trapped_by_the_perfect_sheet": {"about": "In the same cells and methods, the sheet with no defect was searched for a pair of holes or of electrons that traps itself, from joined atoms and broken bonds, and in HSE06 for a single carrier, from a few distortions. A positive depth means that they are lower trapped than in the band, and a negative one that the state is metastable. No barrier to trapping was calculated, and none of this was checked against a measurement.", "states": [{"carriers": "an electron", "structure_in_HSE06": "No bond is made or broken. The largest moment is 0.53 μB, on Mo.", "transition": "(0/-1)", "below_the_conduction_band_eV": {"HSE06": -0.29, "screened hybrid": -0.07}}]}, "formation_energy_eV_per_formula_unit": {"HSE06": -2.31, "r²SCAN+rVV10": -2.05, "rev-vdW-DF2": -1.85}}, "formation_energy_when_neutral_eV": {"from bcc Nb and bcc Mo": {"HSE06": -0.47, "r²SCAN+rVV10": -0.48, "rev-vdW-DF2": -0.37}, "on the two limits": "They are lower bounds, since a guest's own compounds with the host's elements may form first, which can raise them by several eV.", "Mo-rich, with Nb from bcc Nb": {"HSE06": -0.47, "r²SCAN+rVV10": -0.48, "rev-vdW-DF2": -0.37}, "Se-rich, with Nb from bcc Nb": {"HSE06": -2.78, "r²SCAN+rVV10": -2.53, "rev-vdW-DF2": -2.21}}, "charge_with_the_Fermi_level_at_mid_gap": {"HSE06": "-1", "screened hybrid": "-1", "r²SCAN+rVV10": "-1", "rev-vdW-DF2": "-1"}, "charges_stable_within_the_gap": {"HSE06": [0, -1], "screened hybrid": [1, 0, -1]}, "charge_transition_levels": [{"transition": "(+1/0)", "caution": "Some of these results are doubtful; see the notes after them.", "from_the_vacuum_eV": {"HSE06": -5.95, "screened hybrid": -5.92, "r²SCAN+rVV10": -5.83}, "above_the_valence_band_eV": {"HSE06": -0.23, "screened hybrid": 0.07, "r²SCAN+rVV10": -0.25}, "below_the_conduction_band_eV": {"HSE06": 2.21, "screened hybrid": 2.37, "r²SCAN+rVV10": 1.82}, "notes_on_the_results": {"caution": ["The defect overlaps its images, so this value depends on the cell's size. In r²SCAN+rVV10 it moves by -0.20 eV from Γ to the zone's boundary."]}}, {"transition": "(0/-1)", "from_the_vacuum_eV": {"HSE06": -5.18, "screened hybrid": -5.17, "r²SCAN+rVV10": -5.14, "rev-vdW-DF2": -5.12, "r²SCAN+rVV10 with spin–orbit coupling": -5.09}, "above_the_valence_band_eV": {"HSE06": 0.54, "screened hybrid": 0.81, "r²SCAN+rVV10": 0.44, "rev-vdW-DF2": 0.42, "r²SCAN+rVV10 with spin–orbit coupling": 0.39}, "below_the_conduction_band_eV": {"HSE06": 1.43, "screened hybrid": 1.62, "r²SCAN+rVV10": 1.13, "rev-vdW-DF2": 1.08, "r²SCAN+rVV10 with spin–orbit coupling": 1.07}}], "agreement_of_the_methods": "HSE06, r²SCAN+rVV10 and rev-vdW-DF2 agree on the sign of the formation energy from the elements, and span 0.11 eV, or 23% of the largest. HSE06, screened hybrid, r²SCAN+rVV10 and rev-vdW-DF2 agree on its charge at mid-gap. From the vacuum, the 3 functionals' (+1/0) levels span 0.12 eV, or 6% of HSE06's gap. From the vacuum, the 4 functionals' (0/-1) levels span 0.06 eV, or 3% of HSE06's gap.", "states": [{"charge": 1, "method": "HSE06", "net_spin_μB": 0, "structure": "One Nb lies 0.06 Å sideways from a site of Mo, with 6 Se at 2.54 (×2) and 2.58 (×4) Å and 6 Mo at 3.23 (×2), 3.30 (×2) and 3.40 (×2) Å.", "one_electron_levels_in_the_gap_eV": {"HSE06": ["0.23: empty, 66% on Mo, 28% on Se, 7% on Nb"]}, "charge_correction_eV": 0.66, "nearest_atoms": ["Nb 0.00 0.00 0.00", "Se 1.63 -0.94 1.70", "Se 1.63 -0.94 -1.70", "Se -0.06 1.97 1.66", "Se -0.06 1.97 -1.66", "Se -1.73 -0.93 1.66", "Se -1.74 -0.93 -1.66", "Mo 1.57 -2.81 0.00", "Mo 3.23 0.04 0.00", "Mo -1.69 -2.84 0.00", "Mo 1.61 2.89 0.00", "Mo -1.69 2.95 0.00", "Mo -3.40 -0.01 0.00"]}, {"charge": 0, "method": "HSE06", "net_spin_μB": 1, "structure": "One Nb lies 0.06 Å sideways from a site of Mo, with 6 Se at 2.54 (×2) and 2.57 (×4) Å and 6 Mo at 3.24 (×2), 3.31 (×2) and 3.39 (×2) Å.", "largest_moments_μB": ["Mo 0.30", "Mo 0.30", "Nb 0.14"], "Bader_charges_e": ["Nb +1.53"], "one_electron_levels_in_the_gap_eV": {"HSE06": ["1.90: up, empty, 77% on Mo, 22% on Se", "0.49: down, empty, 59% on Mo, 29% on Se, 12% on Nb"], "r²SCAN+rVV10 with spin–orbit coupling": ["0.11: empty"]}, "nearest_atoms": ["Nb 0.00 0.00 0.00", "Se 1.64 -0.95 1.69", "Se 1.64 -0.95 -1.69", "Se -0.05 1.97 -1.66", "Se -1.73 -0.94 -1.66", "Se -1.73 -0.94 1.66", "Se -0.05 1.97 1.66", "Mo 3.24 0.03 0.00", "Mo 1.59 -2.83 0.00", "Mo 1.61 2.89 0.00", "Mo -1.70 -2.84 0.00", "Mo -1.69 2.94 0.00", "Mo -3.39 -0.01 0.00"]}, {"charge": -1, "method": "HSE06", "net_spin_μB": 0, "structure": "One Nb lies on a site of Mo, with 6 Se at 2.56 Å and 6 Mo at 3.30 Å.", "Bader_charges_e": ["Nb +1.51"], "one_electron_levels_in_the_gap_eV": {"HSE06": ["0.10 (×2): filled, 71% on Mo, 25% on Se"], "r²SCAN+rVV10 with spin–orbit coupling": ["0.10 (×2): filled"]}, "charge_correction_eV": 0.73, "nearest_atoms": ["Nb 0.00 0.00 0.00", "Se 0.00 1.93 1.67", "Se 0.00 1.94 -1.67", "Se -1.68 -0.97 1.67", "Se -1.68 -0.97 -1.67", "Se 1.68 -0.97 1.67", "Se 1.68 -0.97 -1.67", "Mo 1.65 2.86 0.00", "Mo -1.65 2.86 0.00", "Mo 1.65 -2.86 0.00", "Mo -3.30 0.00 0.00", "Mo -1.65 -2.86 0.00", "Mo 3.30 0.00 0.00"]}], "run_times": ["r²SCAN+rVV10 single point in our DFT code (48 atoms): 16 s on 4 vCPUs (AMD EPYC).", "r²SCAN+rVV10 rough relaxations of the search, up to eight in turn, in our DFT code, 14 runs (48 atoms): 44 to 2,445 s each on 4 vCPUs (AMD EPYC, Intel Xeon).", "relaxations with a learned potential, and not DFT (48 atoms): 9 s on one shared H100.", "relaxations with the learned potential PET-MAD, and not DFT (48 atoms): 58 s on 16 vCPUs (Intel Xeon).", "r²SCAN+rVV10 single point in our DFT code, 5 runs (108 atoms): 30 to 59 s each on 16 vCPUs (AMD EPYC).", "r²SCAN+rVV10 relaxation in our DFT code, 9 runs (108 atoms): 44 to 459 s each on 16 vCPUs (AMD EPYC, Intel Xeon).", "HSE06 single point in our DFT code (108 atoms): 18 s on one H200.", "HSE06 relaxation in our DFT code, 4 runs (108 atoms): 141 to 544 s each on 16 vCPUs (AMD EPYC).", "HSE06 search for a lower electronic state in our DFT code, in which at least one calculation stopped for want of memory (108 atoms): 2,433 s on 16 vCPUs (AMD EPYC).", "HSE06 search for a lower electronic state in our DFT code (108 atoms): 4,152 s on 60 vCPUs (Intel Xeon).", "r²SCAN+rVV10 search for a lower electronic state in our DFT code, 3 runs (108 atoms): 181 to 761 s each on 16 vCPUs (AMD EPYC).", "screened hybrid single point in our DFT code (108 atoms): 23 s on one H200.", "screened hybrid single point with a search for a lower electronic state in our DFT code, 2 runs (108 atoms): 1,627 to 2,047 s each on 16 vCPUs (AMD EPYC).", "rev-vdW-DF2 single point in our DFT code (108 atoms): 30 s on 16 vCPUs (AMD EPYC).", "rev-vdW-DF2 relaxation with a search for a lower electronic state in our DFT code, 3 runs (108 atoms): 41 to 132 s each on 16 vCPUs (AMD EPYC).", "r²SCAN+rVV10 spin–orbit single point in our DFT code (108 atoms): 14 s on one H200.", "r²SCAN+rVV10 spin–orbit single point with a search for a lower electronic state in our DFT code, 3 runs (108 atoms): 194 to 506 s each on 32 vCPUs (AMD EPYC).", "HSE06 search for a lower electronic state in our DFT code, 2 runs (108 atoms): 1,200 to 1,495 s each on 16 vCPUs (AMD EPYC).", "screened hybrid single point with a search for a lower electronic state in our DFT code, in which at least one calculation stopped for want of memory (108 atoms): 1,752 s on 16 vCPUs (AMD EPYC).", "screened hybrid single point with a search for a lower electronic state in our DFT code (108 atoms): 4,049 s on 60 vCPUs (Intel Xeon)."]}